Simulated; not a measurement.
{"formula": "Li2U3O7(PO4)2", "space_group": "I4_1/amd", "property": "spin–orbit splittings at the band edges", "method": {"name": "r²SCAN with spin–orbit coupling", "program": "dft", "known_error": "In our tests on 11 semiconductors with no atom heavier than tellurium, r²SCAN's split-off energies were typically 5% under the measured ones (in Carrier and Wei, arXiv:cond-mat/0403409), while its gaps are usually too narrow, and its spin splittings have had only one test against measurement (Sakano et al., arXiv:1205.3005)."}, "notes": ["The bands, and so the gap, were made self-consistent with spin–orbit coupling, with no atom moved.", "The crystal has an inversion, which with time reversal keeps every level twofold, so no band's spins are split.", "Coordinates of k are in the reciprocal axes of the conventional cell.", "The remaining notes are on the crystal's structure and ground state.", "Where empty 5f levels set the gap, that in r²SCAN can be far narrower than a hybrid functional's, and we haven't tested it against measurement.", "With spin–orbit coupling a gap in r²SCAN is usually too narrow, so it needn't be nearer the real one than the gap without."], "caution": "The crystal's structure or ground state is in some doubt; see the notes after the results.", "values": {"r²SCAN_gap_without_the_coupling_eV": 2.69, "r²SCAN_gap_with_the_coupling_eV": 2.34, "valence_top_at": "zone-boundary point k = (0.5, 0.5, 0.5)", "conduction_bottom_at": "zone-boundary point k = (0.5, 0.5, 0.5)", "valence_spin_splitting_meV": 0, "valence_spin_splitting_coefficient_α_eV_Å": 0, "conduction_spin_splitting_meV": 0, "conduction_spin_splitting_coefficient_α_eV_Å": 0}, "structure": {"origin_choice": 2, "cell": {"a": 7.146, "c": 25.244}, "sites": [["Li", "8e", 0, 0.25, 0.0605], ["U", "4a", 0, 0.75, 0.125], ["U", "8e", 0, 0.25, 0.2913], ["P", "8e", 0, 0.25, 0.1634], ["O", "4b", 0, 0.25, 0.375], ["O", "8e", 0, 0.25, 0.8049], ["O", "16h", 0, 0.0016, 0.7116], ["O", "16h", 0, 0.0788, 0.1266], ["O", "16h", 0, 0.0823, 0.5481]], "relaxed_in": "r²SCAN", "starting_structure": "a measured one from the Crystallography Open Database"}, "ground_state": {"method": "r²SCAN", "program": "dft", "energy_above_hull_meV_per_atom": 0, "magnetic_order": "none"}, "notes_on_the_results": {"notes": ["Without the coupling, neither edge is a threefold level that lies clear of the other bands, so no split-off energy is given.", "The remaining notes are on the crystal's structure and ground state.", "The ground state's band edges weren't searched for again with spin–orbit coupling, so its gap with that may be too wide."]}, "run_times": {"this_property": ["r²SCAN+SOC single point with band energies (44 atoms, 25 k-points, with a search for the band edges over many further k-points): 40 s on 16 vCPUs (AMD EPYC)."]}}